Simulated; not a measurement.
{"material": "amorphous Ge₂₁Se₄₆S₃₃", "family": "selector and phase-change alloys", "design": {"base": "Se", "second": "Ge", "second_percent": 21, "third": "S", "third_percent": 33, "fourth": null, "fourth_percent": 0}, "nominal_atomic_percent": {"Ge": 21.0, "S": 33.0, "Se": 46.0}, "method": "One cell of this glass, which learned potentials quenched from the melt and DFT then relaxed. One cell's values scatter about the glass's. The melts were cooled under a load, which was chosen to bring six trial glasses near their measured densities. So fast a quench leaves more disorder than a real glass has, and the composition may really crystallise or unmix. VASP then calculated the cells in r²SCAN+rVV10 at one k-point, without spin. A cell counts as relaxed if no force is over 0.15 eV/Å. A learned potential proposes how the ions follow a strain or a field, and directions in which it slides are pinned. That can leave one cell's modulus a fifth too high. The moduli are Voigt's averages, an upper bound. Neighbours are counted within 0.4 Å of the sum of their covalent radii but not across four-membered rings, and their means are over the atoms. The mean bond length averages each kind of bond's median. The formation energy is from the elements' crystals and molecules, whose runs had their own cutoff and k-meshes, with no correction. The electrons' responses are plain r²SCAN's. The spectrum is of independent electrons on a finer mesh, with the empty bands raised by HSE06's shift. Tauc's line is fitted where α is 100,000 to 400,000 per cm. The index is at 1550 nm, from that spectrum alone. The index leaves out the defects' absorption, below the Tauc gap or under 0.25 eV in r²SCAN. A nearly gapless cell's index can be a fifth from the others'.", "check_against_measurements": {"summary": "Against measurements on chalcogenide films and glasses, this method's mean error, and its root-mean-square error in a change, were: density 3% low and 4% (32 cases, and 1 with no value); Young's modulus 14% low and 20% (32 cases); index 7% high and 11% (18 cases); dielectric constant κ 4% high and 24% (8 cases, and 2 with no value); Tauc gap 22% low and 29% (27 cases). Over amorphous materials of all sorts, they were 1% high and 2% for 50 bond lengths, and 1% high and 13% for 53 coordination numbers. Between like materials the Tauc gap did no better than predicting no change. There were too few cases to judge dielectric constant κ. No formation energy or thermal conductivity was compared.", "properties": {"density": {"bar": "met", "least_change_taken_as_resolved": "10%"}, "Young's modulus": {"bar": "missed, with an error in a change of 20%, against a bar of 13% and 44% for predicting no change", "least_change_taken_as_resolved": "22%"}, "refractive index": {"bar": "missed, with an error in a change of 11%, against a bar of 3.5% and 22% for predicting no change", "least_change_taken_as_resolved": "13%"}, "mean bond length": {"bar": "missed, with an error in a change of 2.7% among films, against a bar of 2% and 22% for predicting no change", "least_change_taken_as_resolved": "4%"}, "mean coordination number": {"bar": "missed, with an error in a change of 13% (15% among films), against a bar of 10% and 69% for predicting no change", "least_change_taken_as_resolved": "17%"}}, "failed": {"Tauc gap, between like materials": "an error in a change of 29%, against a bar of 9% and 24% for predicting no change"}}, "atoms_in_the_cell": {"Ge": 21, "S": 33, "Se": 46}, "density_g_per_cm3": 3.471, "youngs_modulus_gpa": 11.148, "mean_coordination": 2.42, "mean_bond_length_angstrom": 2.297, "formation_energy_ev_per_atom": -0.122, "bulk_modulus_gpa": 7.858, "shear_modulus_gpa": 4.411, "failures": [], "structure_from_the_learned_potential": {"cubic_cell_side_angstrom": 14.386, "positions_angstrom": {"Ge": [[0.988, 8.379, 0.571], [11.011, 9.949, 10.606], [1.277, 2.556, 8.226], [4.22, 8.372, 8.174], [13.678, 0.297, 6.37], [9.363, 8.214, 4.358], [9.017, 8.245, 13.079], [5.904, 3.631, 2.042], [13.269, 9.248, 7.88], [2.052, 11.869, 1.293], [6.463, 7.007, 5.836], [11.994, 13.484, 4.249], [5.76, 13.197, 6.339], [14.378, 10.26, 12.061], [12.687, 1.945, 9.483], [3.922, 12.166, 4.097], [11.799, 6.551, 6.413], [3.218, 5.347, 0.629], [6.718, 6.561, 0.504], [9.281, 4.798, 4.581], [5.452, 14.369, 11.69]], "S": [[2.295, 13.266, 3.035], [0.911, 9.957, 8.601], [2.571, 7.133, 9.179], [13.351, 11.734, 13.45], [1.695, 9.088, 12.945], [10.533, 2.331, 9.983], [13.656, 3.57, 8.321], [10.576, 3.655, 0.429], [9.877, 6.412, 3.158], [10.28, 11.726, 11.763], [5.966, 12.561, 12.901], [3.512, 8.616, 6.062], [7.178, 9.444, 13.526], [11.546, 2.454, 1.668], [4.485, 11.25, 12.311], [7.173, 8.654, 4.474], [13.544, 7.012, 0.341], [7.505, 5.045, 5.923], [8.668, 13.294, 8.001], [6.574, 5.701, 2.524], [3.917, 1.345, 12.683], [13.345, 7.171, 4.931], [3.936, 10.095, 3.274], [6.697, 2.383, 3.699], [7.276, 11.898, 7.429], [4.29, 0.894, 8.73], [4.51, 13.56, 9.805], [4.409, 10.414, 9.011], [8.493, 6.131, 13.599], [7.417, 0.978, 0.187], [6.807, 8.724, 1.026], [3.412, 6.142, 10.676], [12.276, 1.221, 4.9]], "Se": [[0.297, 10.303, 1.812], [12.787, 8.625, 11.497], [13.788, 12.494, 5.452], [1.407, 1.304, 6.224], [8.851, 2.741, 3.366], [10.729, 9.947, 3.39], [9.213, 8.395, 10.7], [3.576, 12.254, 6.435], [5.89, 1.043, 7.184], [12.154, 12.865, 11.961], [10.154, 4.452, 9.81], [4.996, 5.752, 13.496], [1.523, 4.598, 13.546], [6.398, 7.44, 8.172], [10.706, 0.32, 1.325], [1.514, 1.106, 10.112], [11.533, 10.767, 8.464], [9.081, 0.066, 6.167], [6.058, 13.168, 3.981], [12.852, 6.981, 8.498], [4.17, 6.673, 5.234], [9.728, 10.6, 1.391], [14.076, 1.771, 11.424], [12.535, 13.416, 1.927], [12.678, 14.212, 8.458], [4.138, 10.736, 1.16], [3.552, 3.611, 2.227], [13.678, 5.569, 1.936], [3.37, 0.474, 0.192], [0.695, 11.497, 10.136], [0.303, 3.629, 0.869], [3.094, 4.065, 7.822], [9.791, 12.7, 4.749], [5.393, 9.783, 10.936], [2.672, 7.309, 1.852], [9.961, 8.025, 6.606], [6.706, 3.097, 14.248], [8.762, 0.807, 12.865], [1.567, 13.38, 13.926], [12.075, 3.716, 13.021], [11.176, 4.313, 5.963], [10.849, 9.145, 14.298], [4.271, 4.168, 9.78], [7.345, 1.24, 11.006], [11.445, 5.414, 11.69], [13.495, 9.317, 5.481]]}}, "structure_relaxed_by_dft": {"cubic_cell_side_angstrom": 14.38, "positions_angstrom": {"Ge": [[0.796, 8.318, 0.868], [11.149, 9.833, 10.556], [0.858, 3.057, 8.072], [4.621, 8.195, 8.401], [13.96, 0.179, 6.633], [9.573, 8.301, 4.164], [9.016, 8.453, 13.052], [5.834, 3.826, 1.938], [13.518, 8.868, 7.938], [1.959, 11.855, 1.353], [6.727, 7.156, 5.698], [12.057, 13.518, 4.506], [5.579, 13.205, 6.496], [14.363, 9.938, 12.215], [12.852, 1.591, 9.738], [3.8, 12.214, 4.181], [11.963, 6.467, 6.109], [3.111, 5.55, 0.693], [6.619, 6.879, 0.494], [9.378, 4.879, 4.217], [5.041, 14.36, 11.754]], "S": [[2.217, 13.324, 3.039], [1.089, 9.081, 9.088], [3.629, 6.964, 10.052], [13.416, 11.562, 13.488], [1.631, 8.813, 13.215], [10.72, 1.422, 10.47], [12.994, 3.185, 8.187], [10.421, 3.638, 0.356], [9.957, 6.547, 2.835], [10.51, 11.742, 11.562], [5.46, 12.66, 13.164], [3.547, 8.323, 6.414], [7.31, 9.807, 13.612], [11.534, 2.566, 1.605], [4.301, 11.165, 12.388], [7.408, 8.827, 4.351], [13.278, 7.01, 0.778], [7.757, 5.17, 5.719], [8.575, 13.495, 7.797], [6.526, 5.892, 2.472], [3.624, 1.48, 12.728], [13.636, 7.176, 4.8], [3.816, 10.112, 3.419], [6.657, 2.558, 3.573], [7.202, 11.997, 7.544], [3.774, 0.656, 8.703], [3.978, 13.453, 9.975], [4.582, 10.341, 9.043], [8.343, 6.365, 13.538], [7.05, 1.103, 0.144], [6.914, 9.02, 1.088], [4.435, 5.123, 9.957], [12.113, 1.026, 5.694]], "Se": [[0.142, 10.359, 1.927], [12.702, 8.348, 11.601], [13.981, 12.46, 5.508], [1.42, 1.615, 6.25], [8.807, 2.785, 3.111], [11.031, 9.992, 3.293], [9.162, 8.524, 10.666], [3.4, 12.247, 6.522], [5.64, 0.977, 7.534], [12.462, 12.716, 11.837], [9.747, 3.219, 9.799], [4.801, 6.204, 13.524], [1.439, 4.92, 13.506], [6.859, 7.543, 8.031], [11.063, 0.336, 1.166], [1.767, 2.239, 10.144], [11.91, 10.542, 8.449], [8.844, 0.065, 5.821], [5.928, 13.238, 4.136], [12.883, 6.611, 8.309], [4.443, 6.764, 5.146], [9.983, 10.774, 1.361], [14.226, 2.351, 11.515], [12.869, 13.78, 2.252], [13.634, 13.91, 8.89], [4.015, 10.652, 1.282], [3.488, 3.718, 2.165], [13.664, 5.324, 2.052], [3.117, 0.603, 0.272], [0.956, 10.914, 10.263], [0.204, 3.614, 0.579], [1.779, 5.177, 7.528], [9.815, 12.686, 4.585], [5.646, 10.057, 10.984], [2.467, 7.289, 2.173], [10.205, 8.007, 6.401], [6.589, 3.284, 14.142], [8.377, 0.701, 12.866], [1.475, 13.354, 13.945], [11.886, 3.958, 12.914], [11.347, 4.287, 5.444], [10.946, 9.301, 14.164], [3.966, 4.439, 7.859], [7.018, 1.009, 10.912], [10.731, 4.966, 11.262], [13.835, 9.245, 5.564]]}}, "run_times": ["melt and quench on a learned NEP in LAMMPS, and an anneal on PET-MAD-S 1.6, 6 runs (100 atoms): 739 to 823 s each on 4 vCPUs (Intel Xeon).", "r²SCAN+rVV10 relaxation in VASP, 6 runs (100 atoms): 547 to 1,939 s each on 16 vCPUs (AMD EPYC).", "r²SCAN response to a field in VASP, 4 runs (100 atoms): 1,696 to 2,679 s each on 16 vCPUs (AMD EPYC).", "r²SCAN+rVV10 force constants in VASP, 4 runs (100 atoms): 680 to 751 s each on 16 vCPUs (AMD EPYC).", "r²SCAN+rVV10 elastic constants in VASP, 6 runs (100 atoms): 1,121 to 1,909 s each on 16 vCPUs (AMD EPYC, Intel Xeon).", "HSE06 levels in VASP, 4 runs (100 atoms): 181 to 259 s each on 16 vCPUs (AMD EPYC, Intel Xeon).", "r²SCAN optical spectrum in VASP, 4 runs (100 atoms): 698 to 870 s each on 16 vCPUs (AMD EPYC)."]}